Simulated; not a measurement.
{"step": "N2O* → NO* + N*", "covered_by": "(MeCp)*, 3 in the cell, or 1.9 a nm²", "abbreviations": {"MeCp": "methylcyclopentadienyl, C6H7"}, "face": "Ir(111)", "about": "Part of a network of reactions for the thermal atomic layer deposition of Ir on itself. The slab was cut from the crystal at rev-vdW-DF2's lattice (a = 3.859 Å), and is 11.1 Å thick, with its lowest 67% of atoms held. In rev-vdW-DF2's tests of this slab with Cl, CO and an adatom, a finer k-mesh than the energies' moved an energy of adsorption by up to 0.02 eV (1.0%), a wider cell (where the site was the same) by 0.05 eV (2.3%), and more held layers by 0.06 eV (2.9%), where the percentages are of those energies' mean size.", "method": "Plane-wave PAW DFT in our DFT code. rev-vdW-DF2 made the structures and vibrations, from starts that learned potentials proposed, and r²SCAN+rVV10, optB88-vdW and RPBE are single points on those structures. optB88-vdW is close kin to rev-vdW-DF2, so their agreement shows little. RPBE has no dispersion, so it binds large fragments too weakly, to the slab and to each other. A star marks what is adsorbed. Energies are electronic, with no zero-point energy unless they say so. PET-MAD ran with D3 dispersion. The slab is Ir150, with its lowest 100 atoms held, in a cell of 1.61 nm² by 27.5 Å, with a dipole correction. Its k-mesh is 2×2 shifted for structures and 3×3 shifted for energies, which are extrapolated from a Gaussian smearing of 0.2 eV. Each energy had a search for lower electronic states. rev-vdW-DF2's also tested for a magnet, and the other methods have spin only where it found one. In a bond or a structure the slab's atoms are marked (s) and the layer's (l), and z is from the slab's highest atom under the layer alone. Atoms count as bonded within 1.22 times the sum of their covalent radii plus 0.1 Å, and hollows of different stacking aren't told apart. Wavenumbers are with the slab held still, so by the reduced mass the stretch of a bond to one of its atoms is too low, by up to about half where that atom is much the lighter. The layer is held still too, so the stretch of a heavy atom's bond to one of its light atoms can be several times too low. The layer's copies are spectators, and whatever the equation names is added to them. Every structure has that same count, which stay whole on the slab but are arranged anew, and its energy is taken against the layer alone, as its own search arranged it, which needn't be the lowest way. What is added can squeeze the spectators into the rest of a small cell, which can cost more than on a wide face at this coverage. Only a metal atom that is added, bare or in a complex, may bond to spectators, and not if one of its ligands is their like. Any other bond to one counts as another species, and so as another step. Whether such a layer would form, or last at a process's temperature, isn't tested here. Each reactant and product is at its lowest found, in a cell of its own with the whole layer. But N2O* was sought by landing the free molecule, so a lower form may lie behind a barrier. A path may pass through such a form, and the values still count from the given one.", "the_layer_alone_in_rev-vdW-DF2": {"copies_by_their_bonds": {"C to 1 Ir (×5)": 3}}, "search": "The learned potential PET-MAD began 18 scans and 40 guesses with the bonds half made, tried tops in 64 further arrangements of the spectators, and refined the lowest. DFT tried 3 of its lowest paths, and a lower one may exist. Moves between sites, of the spectators too, are taken to be faster than the step.", "known_errors": ["Against 15 barriers of small molecules on Ru, Rh, Ir and NiAl, derived from measurements (three are those of functionals that match molecular beams, one of them RPBE), the mean absolute error was 0.41 eV (46% of the mean size) in rev-vdW-DF2, 0.50 (55%) in r²SCAN+rVV10, 0.35 (39%) in optB88-vdW and 0.16 (18%) in RPBE. On average rev-vdW-DF2 put the 7 from the gas 0.56 eV (77%) too low, the 5 splittings on the surface 0.29 eV (31%) too low and the 3 recombinations 0.28 eV (22%) too high. In rev-vdW-DF2, 29 differences between them of over 0.2 eV (0.87 on average) were 58% off, and 86% had the right sign. So rev-vdW-DF2 missed our pass mark (0.2 eV and 25%, with differences under 50% off and 85% right in sign). RPBE met it. Trends between faces are barely tested. No measured case had a halogen, a precursor or a large ligand, or was on Mo or a silicide.", "That check is of clean faces. Among spectators only two values were checked, water's binding among O on Ru and CO's barrier to burning among O on Rh (with 0.44 of a layer, against the measured 0.5), and the mean absolute error was 0.18 eV (20% of the mean size) in rev-vdW-DF2, 0.33 (37%) in r²SCAN+rVV10, 0.18 (21%) in optB88-vdW and 0.27 (30%) in RPBE. These are too few for a pass.", "A lower arrangement may exist. A fragment that is no step's reactant has seldom had such a start.", "Of 161 random states and tops on covered faces, a search twice as long from another seed found one lower by over 0.1 eV for 29 (18%), by 1.12 eV at most, and only a higher one for 25. It found one for 1 of the 2 that had none.", "In 14 random cases with no spin in the narrower cells, VASP's r²SCAN+rVV10 gave the saddles' heights over their two ends within 0.008 eV of this program's on average (1.0% of their mean size), and 0.04 eV at worst."], "outcome": "The top is a saddle that was converged on DFT's forces, with a negative curvature along its mode. DFT relaxations from its two sides gave the structures before and after it. Those could stop at 0.05 eV/Å, so either may be a shelf and no true minimum.", "top_above_the_reactants_eV": {"covered": {"rev-vdW-DF2": 0.63, "r²SCAN+rVV10": 0.76, "optB88-vdW": 0.65, "RPBE": 0.45, "range": "0.31 eV, 50% of their mean size (0.13 eV without RPBE)"}, "clean": {"rev-vdW-DF2": 0.31, "r²SCAN+rVV10": 0.38, "optB88-vdW": 0.37, "RPBE": 0.33}}, "top_above_the_free_molecule_eV": {"covered": {"rev-vdW-DF2": -0.22, "r²SCAN+rVV10": -0.29, "optB88-vdW": -0.26, "RPBE": 0.57, "range": "0.86 eV, 257% of their mean size (0.07 eV without RPBE)", "signs": "differ, but only by RPBE's"}, "clean": {"rev-vdW-DF2": -0.25, "r²SCAN+rVV10": -0.36, "optB88-vdW": -0.22, "RPBE": 0.59}}, "top_above_the_products_eV": {"covered": {"rev-vdW-DF2": 1.7, "r²SCAN+rVV10": 1.87, "optB88-vdW": 1.6, "RPBE": 1.35, "range": "0.52 eV, 32% of their mean size (0.27 eV without RPBE)"}, "clean": {"rev-vdW-DF2": 1.67, "r²SCAN+rVV10": 1.81, "optB88-vdW": 1.61, "RPBE": 1.5}}, "reaction_energy_eV": {"covered": {"rev-vdW-DF2": -1.07, "r²SCAN+rVV10": -1.11, "optB88-vdW": -0.95, "RPBE": -0.9, "range": "0.21 eV, 21% of their mean size (0.16 eV without RPBE)", "signs": "agree"}, "clean": {"rev-vdW-DF2": -1.36, "r²SCAN+rVV10": -1.42, "optB88-vdW": -1.24, "RPBE": -1.17}}, "rise_of_the_top_from_the_clean_face_eV": {"rev-vdW-DF2": 0.03, "r²SCAN+rVV10": 0.07, "optB88-vdW": -0.04, "RPBE": -0.02, "range": "0.11 eV, of values near zero (0.11 eV without RPBE)", "signs": "differ"}, "entrance": "PET-MAD pressed the molecule through the layer onto the slab and lifted it off in several ways, and DFT relaxed only the highest point of the lowest one or two, with the height of its centre held and springs that keep its bonds from stretching far, which can raise it. A point whose layer then moved by over 0.8 Å is passed over, so the easiest way in may be lower. It lay 2.2 Å from the slab, and at -0.30 eV against the free molecule in rev-vdW-DF2. So no clear barrier over the gas was seen, but the potential may hide one further in. In rev-vdW-DF2 it takes 0.7 eV/Å to hold it there, so it's on a steep slope, and the top lies elsewhere. The layer moved by up to 0.4 Å in that relaxation, so a point further in may lie higher.", "rates": {"about": "By transition-state theory, at kT/h over the highest in free energy of the top and the two sides, with no tunnelling, diffusion or count of equivalent paths. Where two fragments meet, a constant is per site, and is to be multiplied by both coverages. The adsorbate's atoms vibrate harmonically on a rigid slab, with imaginary modes and those under 50 cm⁻¹ raised to that, which understates the entropy of what is loosely bound. They leave out the layer's own vibrations and the entropy of its arrangements.", "°C": [200, 300, 400], "forward": {"rev-vdW-DF2_zero_point_change_to_the_top_eV": -0.03, "rev-vdW-DF2_prefactor_over_the_top_at_300_°C_per_s": "1.3e+13", "log10_rate_constant_per_s": {"rev-vdW-DF2": [6.6, 7.8, 8.6], "r²SCAN+rVV10": [5.3, 6.7, 7.7], "optB88-vdW": [6.5, 7.7, 8.5], "RPBE": [8.6, 9.4, 10.0], "range": [3.3, 2.7, 2.3], "range_without_RPBE": [1.3, 1.1, 0.9]}}, "backward": {"rev-vdW-DF2_zero_point_change_to_the_top_eV": -0.02, "rev-vdW-DF2_prefactor_over_the_top_at_300_°C_per_s": "2.4e+13", "log10_rate_constant_per_s": {"rev-vdW-DF2": [-4.6, -1.4, 0.8], "r²SCAN+rVV10": [-6.4, -2.9, -0.4], "optB88-vdW": [-3.5, -0.5, 1.6], "RPBE": [-0.8, 1.7, 3.5], "range": [5.6, 4.6, 3.9], "range_without_RPBE": [2.9, 2.4, 2.0]}}, "from_the_gas": {"about": "Of an ideal gas that is trapped at every collision, and then either leaves or takes this step, on 15 sites a nm². It assumes a free way to where the path begins, which may be a ready hole in the layer, so the real chance may be orders of magnitude lower.", "collisions_per_site_and_s_at_10_Pa": [12000.0, 11000.0, 10000.0], "log10_chance_per_collision_if_the_way_in_is_free": {"rev-vdW-DF2": [-1.0, -1.3, -1.5], "r²SCAN+rVV10": [-0.4, -0.8, -1.0], "optB88-vdW": [-0.6, -1.0, -1.2], "RPBE": [-9.3, -8.2, -7.4], "range": [8.9, 7.4, 6.4], "range_without_RPBE": [0.6, 0.5, 0.5]}}}, "in_rev-vdW-DF2": {"apart": {"N2O*": "N to 1 Ir; O to 1 Ir", "N*": "N to 3 Ir", "NO*": "N to 3 Ir"}, "along_the_path": {"before": {"eV_against_the_top_on_the_structures_mesh": -0.07, "parting_N1–N2_Å": 1.44, "bonded": "N to 3 Ir"}, "top": {"eV_against_the_top_on_the_structures_mesh": 0.0, "parting_N1–N2_Å": 1.73, "bonded": "N to 3 Ir"}, "after": {"eV_against_the_top_on_the_structures_mesh": -1.39, "parting_N1–N2_Å": 2.88, "bonded": "N to 3 Ir (×2)"}}, "at_the_top": {"bonds_to_the_slab_Å": {"N1–Ir(s)": [1.98, 1.99, 2.02]}, "own_bonds_Å": {"N1–N2": 1.73, "N2–O3": 1.18}, "bader_charge_e": -0.77, "bader_charges_e": {"N1": -0.69, "N2": 0.36, "O3": -0.44}, "work_function_eV": {"the_layer_alone": 4.01, "with_it": 4.03}, "wavenumbers_cm-1": "40i 60 144 250 389 407 483 658 1591", "to_the_nearest_spectators_Å": ["O3–H(l) 2.81", "O3–H(l) 3.75", "N2–H(l) 4.02"], "structure_Å": "N1 0.00 0.00 1.05; N2 0.84 -0.44 2.50; O3 0.35 -1.36 3.05; Ir(s) -1.37 -0.82 -0.12; Ir(s) 1.44 -0.80 -0.12; Ir(s) 0.02 1.61 -0.11; H(l) 2.73 -2.76 2.53; H(l) -1.88 -4.35 2.58; H(l) 4.74 0.50 2.57"}}, "notes": ["Some of the clean face's values are from a cell of another width.", "In RPBE the reactant lies above the free molecule at this structure, so barriers and rates from that state mean little there."], "run_times": ["a search for a fragment's layers with the learned potential PET-MAD (241 atoms): 2,875 s on 16 vCPUs (AMD EPYC).", "anneals by molecular dynamics, and relaxations with a learned potential, and not DFT (189 atoms): 151 s on one shared H100.", "relaxations with a learned potential, and not DFT (189 atoms): 2 s on one shared H100.", "rev-vdW-DF2 relaxation of a slab in our DFT code, 5 runs (189 atoms): 233 to 504 s each on 16 vCPUs (AMD EPYC, Intel Xeon).", "a run of our DFT code that needed more memory, 3 runs (189 to 192 atoms): 253 to 858 s each on 16 vCPUs (AMD EPYC, Intel Xeon).", "rev-vdW-DF2 single point on a slab in our DFT code, with a search for lower electronic states, 3 runs (189 to 192 atoms): 839 to 916 s each on 32 vCPUs (AMD EPYC, Intel Xeon).", "a search for a fragment's poses with the learned potential PET-MAD (153 atoms): 1,184 s on 16 vCPUs (AMD EPYC).", "a search for a step's saddles with the learned potential PET-MAD, 2 runs (153 to 192 atoms): 1,284 to 1,578 s each on 16 vCPUs (AMD EPYC).", "a search for a fragment's poses among spectators with the learned potential PET-MAD (192 atoms): 2,028 s on 16 vCPUs (Intel Xeon).", "rev-vdW-DF2 search for a saddle and its ends in our DFT code, with the learned potential PET-MAD choosing the steps (192 atoms): 2,881 s on 16 vCPUs (AMD EPYC).", "r²SCAN+rVV10 single point on a slab in our DFT code, with a search for lower electronic states, 2 runs (189 to 192 atoms): 792 to 955 s each on 16 vCPUs (AMD EPYC).", "optB88-vdW single point on a slab in our DFT code, with a search for lower electronic states, 2 runs (189 to 192 atoms): 238 to 288 s each on 16 vCPUs (AMD EPYC, Intel Xeon).", "RPBE single point on a slab in our DFT code, with a search for lower electronic states, 2 runs (189 to 192 atoms): 180 to 256 s each on 16 vCPUs (AMD EPYC).", "rev-vdW-DF2 single point on a slab in our DFT code, with a search for lower electronic states (189 atoms): 169 s on 16 vCPUs (AMD EPYC).", "rev-vdW-DF2 force constants of an adsorbate by finite differences in our DFT code (192 atoms): 873 s on 16 vCPUs (AMD EPYC)."]}